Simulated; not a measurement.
{"material": "Zr₃In on 4H-SiC(0001)", "family": "contacts to silicon carbide", "design": {"semiconductor": "4H-SiC", "face": "(0001)", "contact": "Zr3In"}, "name": "Zr₃In on 4H-SiC(0001)", "semiconductor": "4H-SiC", "semiconductor_face": "(0001)", "contact": "Zr3In", "contact_structure": "relaxed from COD 1539279", "contact_space_group": "Pm-3m", "spin": "none, so any magnetic order is left out", "terminating_element": null, "segregated_element": null, "method": "Periodic cells of alternating semiconductor and contact, each with two interfaces and its own orientation of the contact, which takes the strain. The learned potential PET-MAD chose each cell's endings and arrangement. Our DFT code then relaxed all but the semiconductor's middle in r²SCAN (PAW, 480 eV). A barrier joins r²SCAN's Fermi level to the bulk's HSE06 band edges through the electrostatic potential in that middle, with spin–orbit coupling in the valence edge. It is the named face's, and the interface energy is the mean of that face's and the opposite one's. The interface energy is against the bulk semiconductor and the strained contact, whose strain energy is the learned potential's, at the chemical potentials given, and against the pure element for any added atoms. A relaxation has settled once its forces are under 0.12 eV/Å and the next step promises under 0.03 eV, or once they are under 0.35 eV/Å and two steps have gained under 0.03 eV.", "check_against_measurements": {"summary": "This method failed its comparison with measurements on such contacts. Against 8 published barriers of cleanly laid or reacted contacts on bare 6H-SiC, it was 0.39 eV off (root mean square), and 0.18 eV too high on average. Seven more, on oxygen-covered 3C-SiC, were 0.71 eV too low. Over all 15, the difference between two contacts was 0.51 eV off, which is worse than the 0.41 eV of predicting none, and had the right sign in only 12 of 23 pairs that differ by 0.2 eV or more. Most compounds, and interface energies, are unchecked. The calculated gaps are 0.11 to 0.14 eV under the measured ones in Hara's thesis (Kyoto University). So these values are this method's, and aren't known to be a real contact's.", "properties": {}}, "notes": ["on this polar face the barrier is rough, as the potential's slope in the semiconductor's middle is followed in a straight line to the face", "every interface is clean and at 0 K; the search lets the outer 3 to 4 Å of each crystal mix, which for a reactive metal can take up most or all of the contact, as that may be only 11 Å thick", "the search is short and can miss the lowest arrangement, and the barriers have no image lowering or band bending", "the k-mesh is shifted to leave out the zone's centre, so states at a band's very edge aren't sampled; a negative barrier means that the Fermi level lies in the band, and its size is rough", "VASP supplied the band edges' small steps from the k-mesh to the true extrema, and the spin–orbit shift", "the search could add or remove outer atoms, so the element that meets the contact needn't be the one that usually ends this face"], "caution": "Some of these results are doubtful; see the notes after them.", "electron_barrier_eV": 0.94, "hole_barrier_eV": 2.2, "hse06_band_gap_eV": 3.14, "interface_energy_J_per_m2": 0.29, "values_are": "means over the cells", "cells_without_a_result": 0, "barrier_standard_error_eV": 0.27, "barrier_standard_error_is": "from the 0.27 eV by which such a contact's cells usually scatter", "chemical_potentials_against_the_elements_eV": {"Si": -0.36, "C": -0.36, "Zr": -0.2, "In": -0.61}, "cells": [{"contact_face": "(111)", "contact_strains_percent": [-2.6, -2.6], "area_angstrom2": 32.8, "formula": "C37In4Si37Zr19", "electron_barrier_eV": 0.94, "hole_barrier_eV": 2.2, "interface_energy_J_per_m2": 0.29, "rough_electron_barrier_at_the_opposite_face_eV": 0.68, "k_mesh": [6, 6, 1], "largest_force_eV_per_angstrom": 0.081, "relaxation_settled": true, "thickest_mixed_layer_angstrom": 1.5, "contact_atoms": 23, "contact_atoms_over_3.6_angstrom_from_the_semiconductors": 12, "structure_from_the_learned_potential": {"lattice_angstrom": [[6.152, 0.0, 0.0], [-3.076, 5.327, 0.0], [-1.735, -0.775, 38.062]], "species": ["In", "Zr", "Zr", "Zr", "Zr", "Zr", "Zr", "Zr", "C", "C", "C", "C", "Si", "Si", "Si", "Si", "C", "C", "C", "C", "Si", "Si", "Si", "Si", "C", "C", "C", "C", "Si", "Si", "Si", "Si", "C", "C", "C", "C", "Si", "Si", "Si", "Si", "C", "C", "C", "C", "Si", "Si", "Si", "Si", "C", "C", "C", "C", "Si", "Si", "Si", "Si", "C", "C", "C", "C", "Si", "Si", "Si", "Si", "C", "C", "C", "C", "Si", "Si", "Si", "Si", "C", "C", "C", "C", "Si", "Si", "Si", "Si", "Zr", "Zr", "Zr", "Si", "C", "Zr", "Zr", "In", "Zr", "In", "Zr", "Zr", "Zr", "In", "Zr", "Zr", "Zr"], "cartesian_positions_angstrom": [[0.002, 1.776, -14.832], [1.557, 4.429, -14.82], [-1.553, 4.432, -14.817], [3.076, 1.793, -14.813], [0.001, 3.541, -12.193], [1.528, 0.892, -12.192], [4.623, 0.891, -12.193], [3.075, 3.55, -12.118], [-0.002, 5.326, -10.395], [-0.002, 0.001, -10.391], [-1.536, 2.66, -10.391], [1.533, 2.661, -10.391], [-0.001, 1.774, -9.751], [3.075, 1.766, -9.748], [1.529, 4.441, -9.748], [-1.533, 4.441, -9.748], [-1.539, 4.437, -7.873], [1.537, 4.437, -7.872], [3.075, 1.774, -7.873], [-0.0, 1.774, -7.873], [3.075, 3.549, -7.235], [4.614, 0.886, -7.234], [-0.0, 3.548, -7.234], [1.537, 0.886, -7.234], [0.0, 3.55, -5.352], [1.538, 0.887, -5.352], [3.076, 3.551, -5.352], [4.614, 0.887, -5.352], [1.538, 4.438, -4.72], [3.076, 1.775, -4.72], [-1.538, 4.438, -4.72], [0.0, 1.775, -4.719], [1.538, 4.44, -2.836], [3.076, 1.776, -2.836], [-1.538, 4.44, -2.836], [0.0, 1.776, -2.836], [0.0, 0.0, -2.205], [-1.538, 2.664, -2.205], [3.076, 0.0, -2.205], [1.538, 2.664, -2.205], [0.0, 0.0, -0.312], [-1.538, 2.664, -0.312], [3.076, 0.0, -0.312], [1.538, 2.664, -0.312], [1.538, 4.44, 0.312], [3.076, 1.776, 0.312], [-1.538, 4.44, 0.312], [0.0, 1.776, 0.312], [1.538, 4.44, 2.199], [3.076, 1.776, 2.199], [-1.538, 4.44, 2.199], [0.0, 1.776, 2.199], [0.0, 3.552, 2.83], [1.538, 0.888, 2.83], [3.076, 3.552, 2.83], [4.614, 0.888, 2.83], [0.0, 3.554, 4.725], [1.539, 0.89, 4.733], [3.076, 3.553, 4.734], [4.615, 0.889, 4.732], [1.534, 4.439, 5.345], [3.078, 1.777, 5.351], [-1.535, 4.44, 5.345], [0.0, 1.782, 5.344], [1.531, 4.439, 7.243], [0.0, 1.787, 7.243], [-1.534, 4.441, 7.244], [3.079, 1.778, 7.258], [3.073, 5.332, 7.838], [-0.001, 5.328, 7.876], [-1.535, 2.67, 7.876], [1.54, 2.665, 7.874], [6.14, 0.008, 9.714], [1.55, 2.656, 9.784], [-0.007, 5.322, 9.802], [-1.535, 2.673, 9.802], [1.559, 4.446, 10.379], [0.004, 1.755, 10.381], [-1.582, 4.466, 10.389], [3.093, 1.767, 10.39], [1.532, 2.673, 12.475], [0.038, 5.281, 12.573], [-1.477, 2.66, 12.575], [-2.915, 5.239, 12.799], [-1.593, 4.478, 13.988], [1.304, 1.028, 15.219], [2.846, 3.697, 15.223], [4.38, 1.031, 15.385], [-0.194, 3.67, 15.457], [1.35, 2.776, 17.951], [2.865, 0.119, 18.007], [5.947, 0.123, 17.912], [4.409, 2.791, 18.008], [-1.74, 4.559, 20.604], [-0.198, 1.892, 20.588], [2.873, 1.895, 20.603], [1.341, 4.556, 20.586]]}, "structure_relaxed_in_r2scan": {"lattice_angstrom": [[6.152, 0.0, 0.0], [-3.076, 5.327, 0.0], [-1.739, -0.767, 37.996]], "species": ["In", "Zr", "Zr", "Zr", "Zr", "Zr", "Zr", "Zr", "C", "C", "C", "C", "Si", "Si", "Si", "Si", "C", "C", "C", "C", "Si", "Si", "Si", "Si", "C", "C", "C", "C", "Si", "Si", "Si", "Si", "C", "C", "C", "C", "Si", "Si", "Si", "Si", "C", "C", "C", "C", "Si", "Si", "Si", "Si", "C", "C", "C", "C", "Si", "Si", "Si", "Si", "C", "C", "C", "C", "Si", "Si", "Si", "Si", "C", "C", "C", "C", "Si", "Si", "Si", "Si", "C", "C", "C", "C", "Si", "Si", "Si", "Si", "Zr", "Zr", "Zr", "Si", "C", "Zr", "Zr", "In", "Zr", "In", "Zr", "Zr", "Zr", "In", "Zr", "Zr", "Zr"], "cartesian_positions_angstrom": [[-0.004, 1.777, -14.76], [1.55, 4.431, -14.824], [-1.531, 4.445, -14.814], [3.073, 1.764, -14.813], [-0.002, 3.541, -12.177], [1.522, 0.896, -12.18], [4.622, 0.894, -12.177], [3.08, 3.549, -12.088], [-0.001, 5.328, -10.408], [-0.0, 0.001, -10.399], [-1.537, 2.663, -10.396], [1.536, 2.663, -10.399], [-0.0, 1.775, -9.764], [3.075, 1.768, -9.76], [1.531, 4.443, -9.761], [-1.532, 4.443, -9.76], [-1.538, 4.44, -7.874], [1.537, 4.44, -7.874], [3.075, 1.775, -7.874], [-0.0, 1.776, -7.874], [3.075, 3.551, -7.244], [4.614, 0.888, -7.243], [-0.0, 3.55, -7.243], [1.536, 0.888, -7.242], [-0.0, 3.552, -5.35], [1.538, 0.888, -5.35], [3.075, 3.551, -5.351], [4.613, 0.888, -5.35], [1.538, 4.439, -4.723], [3.076, 1.776, -4.723], [-1.538, 4.439, -4.723], [-0.0, 1.776, -4.723], [1.538, 4.44, -2.836], [3.076, 1.776, -2.836], [-1.538, 4.44, -2.836], [0.0, 1.776, -2.836], [0.0, 0.0, -2.205], [-1.538, 2.664, -2.205], [3.076, 0.0, -2.205], [1.538, 2.664, -2.205], [0.0, 0.0, -0.312], [-1.538, 2.664, -0.312], [3.076, 0.0, -0.312], [1.538, 2.664, -0.312], [1.538, 4.44, 0.312], [3.076, 1.776, 0.312], [-1.538, 4.44, 0.312], [0.0, 1.776, 0.312], [1.538, 4.44, 2.199], [3.076, 1.776, 2.199], [-1.538, 4.44, 2.199], [0.0, 1.776, 2.199], [0.0, 3.552, 2.83], [1.538, 0.888, 2.83], [3.076, 3.552, 2.83], [4.614, 0.888, 2.83], [-0.0, 3.552, 4.719], [1.538, 0.888, 4.726], [3.076, 3.551, 4.726], [4.614, 0.888, 4.726], [1.535, 4.438, 5.348], [3.077, 1.776, 5.351], [-1.536, 4.439, 5.347], [0.0, 1.78, 5.348], [1.533, 4.436, 7.238], [0.001, 1.783, 7.238], [-1.537, 4.44, 7.237], [3.079, 1.775, 7.245], [3.072, 5.33, 7.851], [-0.002, 5.326, 7.875], [-1.537, 2.667, 7.874], [1.543, 2.662, 7.876], [6.143, 0.006, 9.718], [1.554, 2.656, 9.78], [-0.005, 5.322, 9.781], [-1.534, 2.672, 9.78], [1.556, 4.444, 10.391], [0.006, 1.76, 10.391], [-1.576, 4.462, 10.418], [3.096, 1.766, 10.4], [1.538, 2.665, 12.478], [0.024, 5.286, 12.589], [-1.489, 2.666, 12.59], [-2.916, 5.237, 12.831], [-1.587, 4.47, 13.98], [1.294, 1.048, 15.247], [2.818, 3.686, 15.248], [4.364, 1.034, 15.356], [-0.204, 3.672, 15.489], [1.369, 2.764, 17.954], [2.898, 0.111, 18.019], [5.987, 0.098, 17.871], [4.432, 2.766, 18.02], [-1.759, 4.57, 20.561], [-0.232, 1.897, 20.574], [2.857, 1.906, 20.631], [1.32, 4.586, 20.573]]}}], "notes_on_the_results": {"notes": ["the chemical potentials given are in the middle of the range that the two crystals allow; the search could add or remove atoms at those, as if from a reservoir, and the interface energy includes what that gained; had the two crystals been their only source, with pure elements left over, the same cells would give about 0.6 J/m², or less if those elements reacted in turn", "in its cell the two crystals have mixed, so the interface isn't abrupt: the barrier there is that of the mixed layer found, and not of the contact's own crystal and face, and the interface energy includes the heat of that reaction, as far as this thin cell and short search let it go"]}, "run_times": ["structure search with the learned potential PET-MAD (97 atoms): 496 s on 16 vCPUs (AMD EPYC).", "r²SCAN relaxation in our DFT code (97 atoms): 131 s on 16 vCPUs (AMD EPYC).", "r²SCAN single point in our DFT code (97 atoms): 210 s on 16 vCPUs (AMD EPYC)."]}